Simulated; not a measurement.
{"formula": "Tl5Te2Cl", "space_group": "I4/mcm", "property": "effective masses", "method": {"name": "r²SCAN+rVV10 without spin–orbit coupling or phonons, as the bare bands' conductivity masses, averaged over each edge's carriers at 300 K", "program": "The DFT code and BoltzTraP2 26.3.1"}, "notes": ["A carrier's mass is the harmonic mean over directions.", "The distance to the next band is the least at one k-point, among the states within 0.1 eV of the edge.", "Spin–orbit coupling on its heavy atoms can change the masses markedly.", "The remaining notes are on the crystal's structure and ground state.", "The ground state's two gaps alone don't show whether spin–orbit coupling has inverted the bands."], "caution": "Some of these results are doubtful; see the notes after them.", "structure": {"cell": {"a": 8.999, "c": 12.658}, "sites": [["Tl", "4c", 0, 0, 0], ["Tl", "16l", 0.1487, 0.6487, 0.1564], ["Te", "8h", 0.3448, 0.8448, 0], ["Cl", "4a", 0, 0, 0.25]], "relaxed_in": "r²SCAN+rVV10", "starting_structure": "a calculated one from the Materials Cloud three-dimensional crystals database, as copied in the data set Massive Atomic Diversity"}, "values": {"electron_mass_mₑ": 0.27, "electron_masses_by_direction_mₑ": {"in the ab plane": 0.28, "along c": 0.24}, "electron_density_of_states_mass_mₑ": 0.29, "effective_density_of_conduction_states_at_300_K_per_cm3": 3.9e+18, "conduction_bottom_at": "Γ", "distance_to_the_next_conduction_band_eV": 0.69, "hole_mass_mₑ": 0.23, "hole_masses_by_direction_mₑ": {"in the ab plane": 0.22, "along c": 0.26}, "hole_density_of_states_mass_mₑ": 0.22, "effective_density_of_valence_states_at_300_K_per_cm3": 2.6e+18, "valence_top_at": "Γ", "distance_to_the_next_valence_band_eV": 0.21}, "ground_state": {"method": "r²SCAN+rVV10", "program": "dft", "energy_above_hull_meV_per_atom": 8, "magnetic_order": "none"}, "notes_on_the_results": {"notes": ["Spin–orbit coupling may invert these bands, which would make these masses false.", "The remaining notes are on the crystal's structure and ground state.", "Another structure of this formula, one built by analogy with a form of Tl₅Se₂Cl, in space group P4/ncc, lies 6 meV per atom below the crystal.", "In r²SCAN+rVV10, a gap as narrow as this crystal's is often half the real one, or less."], "on_the_method": {"known_error": "Spin–orbit coupling takes much of this crystal's gap, so these masses can be far off, which our tests don't cover."}}, "run_times": {"this_property": ["r²SCAN+rVV10 single point with band energies, 6 runs (16 atoms, 75 k-points): from 10 s (bands at 18 k-points) to 37 s (bands at 320 k-points) on 16 vCPUs (AMD EPYC), summing to 2.4 min.", "BoltzTraP2, band interpolation and Boltzmann transport (16 atoms, 3 bands, 245 irreducible k-points): 5 s on 4 vCPUs (AMD EPYC).", "Together these used 39 vCPU-minutes."]}}